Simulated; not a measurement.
{"formula": "LaMnAl11O19", "space_group": "P6_3mc", "property": "magnetic ground state among collinear orders", "method": {"name": "r²SCAN+U (U = 1.7 eV on Mn)", "program": "dft", "known_error": "On oxides and halides with a U in our tests, it told rightly whether a magnet has a net moment or is an antiferromagnet in 158 of 184, missed measured ordered moments by 0.3 μB on average, and gave an order to 10 of 11 that really have none. Its competing phases and elements may have used any of our builds. Put on one zero, their energies agreed within 0.13 meV per atom in nine of ten, but about one magnetic run in fifty ended in another state."}, "notes": ["The moments are spins alone, and a site's is that within a sphere whose radius is about 0.4 of its atom's shortest bond.", "A label such as O3 counts that element's sites, in the structure's order.", "In our tests on oxides of divalent Mn or Ni, the gap in r²SCAN with a U was mostly too narrow, by up to 1.8 eV.", "The nearest spins form triangles, whose three spins can't all be opposed. So a non-collinear order, which this search leaves out, may be lower."], "caution": "Some of these results are doubtful; see the notes after them.", "structure": {"cell": {"a": 5.602, "c": 22.21}, "sites": [["La", "2b", "1/3", "2/3", -0.0017], ["Mn", "2b", "1/3", "2/3", 0.2719], ["Al", "2a", 0, 0, 0.2499], ["Al", "2a", 0, 0, 0.4835], ["Al", "2b", "1/3", "2/3", 0.4352], ["Al", "2b", "1/3", "2/3", 0.5559], ["Al", "2b", "1/3", "2/3", 0.7219], ["Al", "6c", 0.1668, 0.8332, 0.8548], ["Al", "6c", 0.1683, 0.8317, 0.138], ["O", "2a", 0, 0, 0.1016], ["O", "2a", 0, 0, 0.4012], ["O", "2b", "1/3", "2/3", 0.1816], ["O", "2b", "1/3", "2/3", 0.8036], ["O", "6c", 0.145, 0.855, 0.3047], ["O", "6c", 0.1567, 0.8433, 0.6963], ["O", "6c", 0.1804, 0.8196, 0.4958], ["O", "6c", 0.4935, 0.5065, 0.8984], ["O", "6c", 0.4967, 0.5033, 0.0943]], "relaxed_in": "r²SCAN+U (U = 1.7 eV on Mn)", "starting_structure": "a guess, made by putting other elements into another crystal's structure, and relaxing or resizing it with learned potentials"}, "values": {"magnetic_order": "antiferromagnetic", "kind_of_order_is_decided_in_this_method": true, "net_moment_μB_per_formula_unit": 0.0, "site_moments_μB": {"Mn": [3.94, -3.94], "O3": [0.03, -0.03], "O5": [0.04, -0.04]}, "list_of_orders": [{"order": "the ground state's order (spins opposed in 2/3 of the Mn–Mn pairs at 5.60 Å and 1/3 at 11.57 Å)", "energy_meV_per_magnetic_atom": -1.4}, {"order": "spins opposed in 2/3 of the Mn–Mn pairs at 5.60 Å and 2/3 at 11.57 Å", "energy_meV_per_magnetic_atom": -1.4}, {"order": "spins opposed in 2/3 of the Mn–Mn pairs at 5.60 Å and half at 11.57 Å", "energy_meV_per_magnetic_atom": -1.4}, {"order": "spins opposed in none of the Mn–Mn pairs at 5.60 Å and all at 11.57 Å", "energy_meV_per_magnetic_atom": 0.0}, {"order": "parallel spins", "energy_meV_per_magnetic_atom": 0}]}, "ground_state": {"method": "r²SCAN+U", "program": "dft", "energy_above_hull_meV_per_atom": 0}, "notes_on_the_results": {"notes": ["By their coarse meshes of k-points, the list's energies can be several meV off.", "Spins are opposed in 2/3 of the Mn–Mn pairs at 5.60 Å. The spins form (100) layers 1.6 to 3.2 Å apart, two up and two down.", "This is the lowest state found from six collinear starts. The list's distances and energies, per Mn, are from rougher runs with fewer k-points, on the structure relaxed from parallel spins. With the full k-points, and relaxed only where that promised a gain, this state lies 1.4 meV per Mn below parallel spins. Relaxing this order promised next to no gain, so its structure is the one to which the parallel start relaxed. The list leaves out further states, from 0.0 up."]}}